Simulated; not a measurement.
{"title": "Hydrogen abstraction by a radical, on α-cristobalite SiO₂(101) with 4.9 single silanols per nm²: first SiH₃Me binds at O–H and loses H as H₂; and in this step the radical O takes a hydrogen from the grafted group's Me", "sort": "hydrogen abstraction by a radical", "process": "Steps of this sort occur in a plasma's half-cycle of atomic layer deposition. These molecules and this surface are one of many combinations that were calculated for comparison, and need not be a working process.", "equation": "O–SiH₂Me* + O → O–SiH₂(CH₂)* + OH", "notation": "A star marks what is bound to the surface. The atoms before a grafted atom count the surface's hydrogens that its ligands have taken, and it may be bonded to more. Me is methyl.", "surface": "α-cristobalite SiO₂(101) with 4.9 single silanols per nm², carrying the product of O–H* + SiH₃Me → O–SiH₂Me* + H₂. Its Si atom is bonded to one O of the face's own", "molecules": ["SiH₃Me, methylsilane", "O, oxygen atom"], "series": [{"series": "on α-cristobalite SiO₂(101) with 4.9 single silanols per nm²: first a precursor of Si binds at O–H and loses H as H₂; and in this step the radical O takes a hydrogen from the grafted group's Me", "what_changes": "the rest of the precursor", "here": "SiH₃Me"}, {"series": "on α-cristobalite SiO₂(101) with 4.9 single silanols per nm²: first SiH₃Me binds at O–H and loses H as H₂; and in this step the radical R takes a hydrogen from the grafted group's Me", "what_changes": "the radical R", "here": "O"}], "method": {"slab": "The slab was cut from the bulk crystal, with two sheets of tetrahedra. Its lowest layers are held at the bulk's places, and their cut bonds are capped with H. Its top was annealed with the learned potential PET-MAD-S 1.6, and r²SCAN+rVV10 then chose among several forms. The cell has r²SCAN+rVV10's own lattice constants. For this record DFT relaxed all but the 40 held atoms of the slab's 118 (Si₃₃CH₂₀O₆₄), in a periodic cell of 12.86 by 12.86 Å at 99° (1.63 nm²) that is 25 Å high. Any DFT that went into making the slab beforehand, as for its lattice constants, was done in our DFT code, another plane-wave PAW code.", "dft": "Plane-wave PAW DFT in VASP 6.6.1, with a cutoff of 500 eV, the Γ point alone, Gaussian smearing of 0.01 eV and a dipole correction. Each gas is one molecule in a box, at the same cutoff. The PAW datasets are VASP's C_GW_new, H_GW, O_GW_new and Si, whose projectors are applied in real space on slabs. Structures were converged on r²SCAN+rVV10's own forces, to 0.03 eV/Å unless a doubt says otherwise, by our optimiser, in which a learned potential only chooses the next point. Each energy is then a single point from a fresh start, with its total moment held at a whole number. Where a closed shell on a slab had orbitals that polarise easily, or a narrow gap, a start with opposed moments was tried too, and a triplet if that won, if the gap was narrow or, in r²SCAN+rVV10, if one atom had filled and empty levels close together. A molecule with a small gap was tried at other total moments. Other methods began from r²SCAN+rVV10's moments, and on a slab kept an open shell's total. The lowest state is given, and that search can miss a lower one. The values in HSE06-D3(BJ), rev-vdW-DF2 and RPBE are such single points on r²SCAN+rVV10's structures, and not those methods' own minima or saddles. RPBE has no dispersion term, so can put a state that dispersion binds, as it does a large adsorbed molecule, far too high. Short launches in RPBE start each run, seed its spins, and print the charges of r²SCAN+rVV10's orbitals, which they then hold still. Their energies and forces, of which VASP can warn, aren't used.", "search": "The radical was set down by rule at the 2 most open sites, and the path was sought in DFT from there. A wider search, with a learned potential, gave no path that DFT followed without other bonds changing. Another path, or another reaction altogether, may exist.", "zero_point_terms": "They are harmonic, from the vibrations of 8 atoms at and around the reacting bonds, with all the others held. Each is for r²SCAN+rVV10's own states, and needn't suit a method whose value is between others. DFT's are from central differences of 0.03 Å, which soften the turning of an X–H, so that a free H₂'s or HF's reads up to about 200i cm⁻¹. "}, "known_errors": ["This sort of step hasn't been checked against measurements. Where 17 of our saddles' energies from the gas were set against experiments, mostly for small molecules on silicon and metals, r²SCAN+rVV10 was off by 0.38 eV on average (70% of their mean size), and too low in 16. On the same structures the error was 0.30 eV (55%) in rev-vdW-DF2, 0.28 eV (51%) in RPBE. These checks, and any counts of repeated searches, are from calculations in our DFT code, another code. On our DFT code's structures for 81 cases, VASP's barriers and energies differed from that code's by a mean 0.016 eV in r²SCAN+rVV10 (1.4% of their mean size), by 0.009 eV or less in HSE06-D3(BJ) and RPBE (under 1%), and by 0.031 eV in rev-vdW-DF2 (3%). In the 38 quickest of 64 cases that were repeated whole, r²SCAN+rVV10's values differed by a median 0.013 eV (1%). But three of those searches ended with another path or site, and had values up to fourfold, or 1.5 eV, apart.", "In our DFT code, a finer k-mesh moved barriers and reaction energies by under 0.01 eV on average (under 1%), and by 0.17 eV at most.", "Energies are electronic ones, extrapolated to no smearing, with no zero-point, thermal or entropy terms and no spin–orbit coupling. They hold for this slab and coverage, and the slab's size wasn't varied for this case."], "reacting_bonds": {"where_the_product's_search_began": "from a CH₃ bonded to one Si", "bonds_to_form": ["O119–H116"], "bonds_to_break": ["C115–H116"]}, "outcome": "No path for this step was found, so the barrier is unknown. One search ended thus: “The search hadn't ended after 184 DFT calculations.” The product is the lowest that a separate search with the potential found, relaxed by DFT.", "values": [{"quantity": "barrier", "definition": "No path was found.", "eV": null}, {"quantity": "reaction energy", "definition": "The energy of the products apart less that of the reactants apart. It's negative where the step releases energy.", "eV": {"r²SCAN+rVV10": -0.18, "HSE06-D3(BJ)": 0.0, "rev-vdW-DF2": -0.13, "RPBE": -0.13}, "agreement": "The slab's 3 methods with dispersion span 0.18 eV, or 100% of r²SCAN+rVV10's value. RPBE, without dispersion, has the same sign as r²SCAN+rVV10.", "zero_point_term_to_add_eV": {"r²SCAN+rVV10": -0.15}}], "notes": ["HSE06-D3(BJ)'s exact exchange is on VASP's coarser grid (PRECFOCK = Fast). "], "states": {"about": "All of these are r²SCAN+rVV10's, unless a key names another method. An atom's number is its place in the cell, and a bonded neighbour is any atom within about 1.3 times the sum of the covalent radii, which at a saddle can be a mere contact. Stiff vibrations are the harmonic ones above 1300 cm⁻¹, of the atoms around the reacting bonds alone. An atom's moment is that within its Voronoi cell. A slab's gap and edges are those of the whole thin slab at its k-points, surface states and underside included, so they aren't the material's own. Where a molecule has no bound empty level, its LUMO is a state of its box. The dipole is the whole cell's, and is positive where its positive end is on top. Bader's charges are from VASP's smooth valence density, in basins that critic2 found, and in tests lay up to 0.23 e from those of our DFT code (about 6% of Si's, and 10% of H's). ", "in_order": [{"state": "the surface before the step", "is": "a minimum", "lengths_Å": {"C115–H116": 1.09}, "stiff_vibrations_per_cm": [1437, 1439, 2210, 2215, 3017, 3098, 3107], "bonded_neighbours_Å": {"C115": "H116 1.09, H118 1.09, H117 1.10, Si112 1.85", "H116": "C115 1.09"}, "bader_charges_e": {"C115": -0.74, "H116": 0.01}, "gap_eV": {"r²SCAN+rVV10": 6.45, "HSE06-D3(BJ)": 7.32}, "band_edges_from_the_vacuum_eV": {"r²SCAN+rVV10": {"highest_filled": -7.92, "lowest_empty": -1.47}, "HSE06-D3(BJ)": {"highest_filled": -8.61, "lowest_empty": -1.29}}, "dipole_e_Å": 0.01}, {"state": "the arriving gas", "is": "an atom of O", "bonded_neighbours_Å": {"O119": "none"}, "bader_charges_e": {"O119": 0.0}, "moments_muB": {"molecule": 2.0, "O119": 2.0}}, {"state": "the surface after the step", "is": "a minimum", "stiff_vibrations_per_cm": [1384, 2204, 2223, 3107, 3205], "bonded_neighbours_Å": {"C115": "H117 1.09, H118 1.09, Si112 1.83"}, "bader_charges_e": {"C115": -0.81}, "moments_muB": {"cell": 1.0, "C115": 0.76}, "gap_eV": {"r²SCAN+rVV10": 3.08, "HSE06-D3(BJ)": 3.85}, "band_edges_from_the_vacuum_eV": {"r²SCAN+rVV10": {"highest_filled": -6.52, "lowest_empty": -3.44}, "HSE06-D3(BJ)": {"highest_filled": -7.02, "lowest_empty": -3.16}}, "dipole_e_Å": -0.02}, {"state": "the leaving gas", "is": "a molecule of HO", "lengths_Å": {"O119–H116": 0.97}, "stiff_vibrations_per_cm": [3681], "bonded_neighbours_Å": {"H116": "O119 0.97", "O119": "H116 0.97"}, "bader_charges_e": {"H116": 0.59, "O119": -0.59}, "moments_muB": {"molecule": 1.0, "O119": 0.95}, "homo_lumo_gap_eV": {"r²SCAN+rVV10": 2.33, "HSE06-D3(BJ)": 4.09}}]}, "structures": {"about": "Positions in Å of the reacting groups and the atoms that hold them, with the vacuum along +z. The slab is periodic in its plane, so two bonded atoms may be printed a cell apart. The minima and saddles are r²SCAN+rVV10's.", "the surface before the step": "Si112 1.14 10.71 15.38; C115 -0.23 9.48 15.52; H116 -1.19 9.90 15.20; H117 -0.02 8.60 14.90; H118 -0.33 9.13 16.55", "the surface after the step": "Si112 1.22 10.55 15.33; C115 -0.04 9.22 15.36; H117 0.15 8.23 15.77; H118 -1.05 9.37 14.98"}, "run_times": ["search for the lowest product with the learned potential PET-MAD and D3(BJ), 2 runs (119 to 120 atoms): 474 to 905 s each on 16 vCPUs (AMD EPYC).", "first guesses at the step's saddles with the learned potential PET-MAD and D3(BJ) (120 atoms): 392 s on 16 vCPUs (AMD EPYC).", "relaxations with a learned potential, and not DFT (118 atoms): 25 s on one shared H100.", "checks of the proposed structures with the learned potential PET-MAD and D3(BJ) (120 atoms): 45 s on 8 vCPUs (AMD EPYC).", "r²SCAN+rVV10 relaxation in VASP, with the learned potential PET-MAD choosing the steps (112 atoms): 765 s on 16 vCPUs (AMD EPYC).", "r²SCAN+rVV10 single point in VASP, after a rough start in RPBE, 15 runs (112 to 118 atoms): 261 to 580 s each on 32 vCPUs (AMD EPYC, Intel Xeon).", "r²SCAN+rVV10 relaxation of a molecule in VASP, with the learned potential PET-MAD choosing the steps, 3 runs (1 to 8 atoms): 120 to 482 s each on 8 vCPUs (AMD EPYC, Intel Xeon).", "r²SCAN+rVV10 single point of a molecule in VASP, after a rough start in RPBE, 3 runs (1 to 8 atoms): 148 to 421 s each on 8 vCPUs (AMD EPYC, Intel Xeon).", "r²SCAN+rVV10 relaxation in VASP, with the learned potential PET-MAD choosing the steps, 14 runs (117 to 118 atoms): 348 to 5,090 s each on 32 vCPUs (AMD EPYC, Intel Xeon).", "r²SCAN+rVV10 search for saddles and their ends in VASP, with the learned potential PET-MAD choosing the steps (119 atoms): 86,651 s on 32 vCPUs (AMD EPYC).", "rev-vdW-DF2 single point of a molecule in VASP, after a rough start in RPBE, 2 runs (1 to 2 atoms): 205 to 439 s each on 8 vCPUs (AMD EPYC).", "RPBE single point of a molecule in VASP, after a rough start in RPBE, 2 runs (1 to 2 atoms): 73 to 118 s each on 8 vCPUs (AMD EPYC, Intel Xeon).", "HSE06-D3(BJ) single point of a molecule in VASP, after a rough start in RPBE, 2 runs (1 to 2 atoms): 144 to 276 s each on 8 vCPUs (AMD EPYC).", "rev-vdW-DF2 single point in VASP, after a rough start in RPBE, 4 runs (117 to 118 atoms): 183 to 355 s each on 16 vCPUs (AMD EPYC, Intel Xeon).", "RPBE single point in VASP, after a rough start in RPBE, 4 runs (117 to 118 atoms): 160 to 339 s each on 16 vCPUs (AMD EPYC, Intel Xeon).", "HSE06-D3(BJ) single point in VASP, after a rough start in RPBE, 4 runs (117 to 118 atoms): 254 to 1,125 s each on 32 vCPUs (AMD EPYC, Intel Xeon).", "r²SCAN+rVV10 force constants by finite differences in VASP, 4 runs (117 to 118 atoms): 2,783 to 6,461 s each on 32 vCPUs (AMD EPYC).", "r²SCAN+rVV10 force constants by finite differences in VASP, 2 runs (1 to 2 atoms): 680 to 1,404 s each on 8 vCPUs (AMD EPYC, Intel Xeon).", "search for the step's paths with the learned potential PET-MAD and D3(BJ) (119 atoms): 4,935 s on 16 vCPUs (AMD EPYC)."]}